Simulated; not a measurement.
{"fragment": "CH3", "formula": "CH3", "covered_by": "Si*, 12 in the cell, or 7.6 a nm²", "face": "IrSi(011)", "about": "Part of a network of reactions for the thermal atomic layer deposition of IrSi on itself. The slab was cut from the crystal at rev-vdW-DF2's lattice (a = 5.556, b = 3.295, c = 6.265 Å), and is 7.4 Å thick, with its lowest 50% of atoms held and Si outermost. In rev-vdW-DF2 it had the lowest surface energy, by only 1 to 3%, of 38 endings of 9 low-index faces that aren't polar, each in its smallest cell, at chemical potentials midway between those of the film's equilibria with its two neighbouring solids. In rev-vdW-DF2's tests of this slab with Cl, CO and an adatom, a finer k-mesh than the energies' moved an energy of adsorption by up to 0.03 eV (1.6%), and more held layers by 0.07 eV (4.1%), where the percentages are of those energies' mean size.", "method": "Plane-wave PAW DFT in our DFT code. rev-vdW-DF2 made the structures and vibrations, from starts that learned potentials proposed, and r²SCAN+rVV10, optB88-vdW and RPBE are single points on those structures. optB88-vdW is close kin to rev-vdW-DF2, so their agreement shows little. RPBE has no dispersion, so it binds large fragments too weakly, to the slab and to each other. A star marks what is adsorbed. Energies are electronic, with no zero-point energy unless they say so. PET-MAD ran with D3 dispersion. The slab is Ir48Si48, with its lowest 48 atoms held, in a cell of 1.57 nm² by 25 Å, with a dipole correction. Its k-mesh is 2×2 shifted for structures and 2×2 shifted for energies, which are extrapolated from a Gaussian smearing of 0.2 eV. Each energy had a search for lower electronic states. rev-vdW-DF2's also tested for a magnet, and the other methods have spin only where it found one. In a bond or a structure the slab's atoms are marked (s) and the layer's (l), and z is from the slab's highest atom under the layer alone. Atoms count as bonded within 1.22 times the sum of their covalent radii plus 0.1 Å, and hollows of different stacking aren't told apart. Wavenumbers are with the slab held still, so by the reduced mass the stretch of a bond to one of its atoms is too low, by up to about half where that atom is much the lighter. The layer is held still too, so the stretch of a heavy atom's bond to one of its light atoms can be several times too low. The layer serves as the surface. Its atoms stay near their places in the lowest arrangement found in which all touch the slab, and none of the slab's moves by over about 1.8 Å. Each energy is taken against that layer alone. Whatever the equation names is added to the whole layer. Whether such a layer would form, or last at a process's temperature, isn't tested here.", "the_layer_alone_in_rev-vdW-DF2": {"copies_by_their_bonds": {"Si to 2 Ir and 1 Si": 8, "Si to 2 Ir": 4}, "contacts_of_bonding_length_between_copies": {"Si–Si": 12}}, "known_errors": ["Against 9 binding energies of H, O and small molecules on Ru, Rh and Ir, derived from measurements, the mean absolute error was 0.33 eV (29% of the mean size) in rev-vdW-DF2, 0.49 (43%) in r²SCAN+rVV10, 0.33 (29%) in optB88-vdW and 0.29 (25%) in RPBE. In rev-vdW-DF2, all of them were too strong. RPBE's error is mostly that of NH₃ and two alkanes, which it binds too weakly or not at all. In rev-vdW-DF2, 7 differences between them of over 0.2 eV (0.61 on average) were 25% off, and 100% had the right sign. So rev-vdW-DF2 missed our pass mark (0.2 eV and 25%, with differences under 50% off and 85% right in sign). Trends between faces are barely tested. No measured case had a halogen, a precursor or a large ligand, or was on Mo or a compound.", "That check is of clean faces. Among spectators only two values were checked, water's binding among O on Ru and CO's barrier to burning among O on Rh (with 0.44 of a layer, against the measured 0.5), and the mean absolute error was 0.18 eV (20% of the mean size) in rev-vdW-DF2, 0.33 (37%) in r²SCAN+rVV10, 0.18 (21%) in optB88-vdW and 0.27 (30%) in RPBE. These are too few for a pass.", "A lower arrangement may exist. A fragment that is no step's reactant has seldom had such a start.", "Of 161 random states and tops on covered faces, a search twice as long from another seed found one lower by over 0.1 eV for 29 (18%), by 1.12 eV at most, and only a higher one for 25. It found one for 1 of the 2 that had none.", "In 14 random cases with no spin in the narrower cells, VASP's r²SCAN+rVV10 gave the saddles' heights over their two ends within 0.008 eV of this program's on average (1.0% of their mean size), and 0.04 eV at worst."], "search": "The learned potential PET-MAD relaxed 32 starts, and then 16 changes to the lowest. Another learned potential relaxed the lowest again, with more starts. DFT relaxed 3 of the proposed structures.", "reaction": "CH3(g) → CH3*", "its_energy_eV": {"covered": {"rev-vdW-DF2": -2.77, "r²SCAN+rVV10": -2.83, "optB88-vdW": -2.75, "RPBE": -2.35, "range": "0.48 eV, 18% of their mean size (0.08 eV without RPBE)", "signs": "agree"}, "clean": {"rev-vdW-DF2": -2.7, "r²SCAN+rVV10": -2.71, "optB88-vdW": -2.66, "RPBE": -2.3}}, "rise_from_the_clean_face_eV": {"rev-vdW-DF2": -0.07, "r²SCAN+rVV10": -0.12, "optB88-vdW": -0.1, "RPBE": -0.05, "range": "0.07 eV, of values near zero (0.05 eV without RPBE)", "signs": "agree"}, "in_rev-vdW-DF2": {"bonded": "C to 1 Si", "bonded_on_the_clean_face": "C to 1 Si", "bonds_to_the_slab_Å": {"C1–Si(l)": [1.89]}, "own_bonds_Å": {"C1–H2": 1.1, "C1–H3": 1.1, "C1–H4": 1.1}, "bader_charge_e": -0.64, "bader_charges_e": {"C1": -0.72, "H2": 0.03, "H3": 0.03, "H4": 0.03}, "work_function_eV": {"the_layer_alone": 4.72, "with_it": 4.53}, "structure_Å": "C1 0.00 0.00 2.73; H2 0.94 -0.28 3.23; H3 -0.84 -0.38 3.34; H4 -0.07 1.10 2.67; Si(l) -0.14 -0.82 1.04"}, "run_times": ["a search for a fragment's layers with the learned potential PET-MAD (132 atoms): 5,184 s on 16 vCPUs (AMD EPYC).", "anneals by molecular dynamics, and relaxations with a learned potential, and not DFT (108 atoms): 85 s on one shared H100.", "relaxations with a learned potential, and not DFT, 2 runs (108 to 112 atoms): 2 to 9 s each on one shared H100.", "rev-vdW-DF2 relaxation of a slab in our DFT code, 8 runs (108 to 112 atoms): 117 to 223 s each on 16 vCPUs (AMD EPYC).", "rev-vdW-DF2 single point on a slab in our DFT code, with a search for lower electronic states, 4 runs (108 to 112 atoms): 108 to 848 s each on 16 vCPUs (AMD EPYC, Intel Xeon).", "a search for a fragment's poses with the learned potential PET-MAD (112 atoms): 150 s on 16 vCPUs (Intel Xeon).", "r²SCAN+rVV10 single point on a slab in our DFT code, with a search for lower electronic states, 2 runs (108 to 112 atoms): 136 to 137 s each on 16 vCPUs (AMD EPYC).", "optB88-vdW single point on a slab in our DFT code, with a search for lower electronic states, 2 runs (108 to 112 atoms): 44 to 73 s each on 16 vCPUs (AMD EPYC, Intel Xeon).", "RPBE single point on a slab in our DFT code, with a search for lower electronic states, 2 runs (108 to 112 atoms): 39 to 56 s each on 16 vCPUs (AMD EPYC).", "rev-vdW-DF2 force constants of an adsorbate by finite differences in our DFT code (112 atoms): 539 s on 16 vCPUs (AMD EPYC)."]}